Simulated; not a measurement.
{"formula": "Ca2MnS3", "space_group": "Pnma", "property": "Bader charges", "method": {"name": "r²SCAN, with Bader's analysis of the density", "program": "our DFT code", "known_error": "In our tests on over 100 crystals, our DFT code's and VASP's mean charges of an element differed by 0.01 e in the median, and by about 0.3 e at most, in perchlorates, where our DFT code's match a calculation with all the electrons."}, "notes": ["Sites are numbered by element in the order of the structure's list, and are given only where an element's atoms differ by 0.05 e or more.", "A Bader charge is not an oxidation state: in a salt it's usually smaller, and in an alloy it also counts how the atoms share the space.", "Our own script averages the atoms' charges, and gives any maximum of the density on a bond between two like atoms of a non-metal or metalloid to those atoms.", "The remaining notes are on the crystal's structure and ground state.", "r²SCAN can choose the wrong magnetic order, or give one to a crystal that really has none."], "caution": "The crystal's structure or ground state is in some doubt; see the notes after the results.", "structure": {"cell": {"a": 8.354, "b": 3.895, "c": 15.954}, "sites": [["Ca", "4c", 0.1035, 0.25, 0.2201], ["Ca", "4c", 0.2041, 0.25, 0.9493], ["Mn", "4c", 0.0978, 0.25, 0.6215], ["S", "4c", 0.0579, 0.25, 0.4018], ["S", "4c", 0.1545, 0.25, 0.7693], ["S", "4c", 0.3652, 0.25, 0.5716]], "relaxed_in": "r²SCAN", "starting_structure": "a calculated one from the Alexandria database"}, "values": {"mean_charges_e": {"Ca": 1.53, "Mn": 1.16, "S": -1.41}, "charges_of_unlike_sites_e": {"S1": -1.36, "S2": -1.43, "S3": -1.43}, "mean_basin_volumes_Å3": {"Ca": 13.7, "Mn": 12.7, "S": 29.9}}, "ground_state": {"method": "r²SCAN", "program": "our DFT code", "energy_above_hull_meV_per_atom": 90, "magnetic_order": "antiferromagnetic"}, "notes_on_the_results": {"notes": ["The remaining notes are on the crystal's structure and ground state.", "Without a U, the gap in r²SCAN of a compound with moments on an open d shell can be several times too narrow."]}, "run_times": {"this_property": ["Our DFT code, r²SCAN single point with Bader charges (48 atoms, 48 k-points, spin-polarised): 2.1 min on 16 vCPUs (AMD EPYC)."]}}